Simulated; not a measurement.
{"material": "amorphous Ga₄₄Zn₂₇Si₁₆Sn₁₃ oxide", "family": "amorphous oxide semiconductors", "design": {"base": "Ga", "second": "Sn", "second_percent": 13, "third": "Si", "third_percent": 16, "fourth": "Zn", "fourth_percent": 27}, "nominal_atomic_percent": {"Ga": 17.53, "O": 60.16, "Si": 6.37, "Sn": 5.18, "Zn": 10.76}, "method": "One cell of this glass, which learned potentials quenched from the melt and DFT then relaxed. One cell's values scatter about the glass's. Springs kept the hot anions from pairing. So fast a quench leaves more disorder than a real glass has, and the composition may really crystallise or unmix. VASP then calculated the cells in r²SCAN+rVV10 at one k-point, without spin. A cell counts as relaxed if no force is over 0.15 eV/Å. A learned potential proposes how the ions follow a strain or a field, and directions in which it slides are pinned. That can leave one cell's modulus a fifth too high. The moduli are Voigt's averages, an upper bound. Neighbours are counted within 1.32 times the cation's usual distance to its three nearest anions, and their means are over the cations. The mean bond length averages each kind of bond's median. The formation energy is from the elements' crystals and molecules, whose runs had their own cutoff and k-meshes, with no correction. The electrons' responses are plain r²SCAN's. The spectrum is of independent electrons on a finer mesh, with the empty bands raised by HSE06's shift. Tauc's line is fitted where α is 30,000 to 200,000 per cm, and no gap is given where it ends well below the cells' lowest transitions. The index is at 633 nm, from ε∞ in a finite field, with that spectrum's dispersion.", "check_against_measurements": {"summary": "Against measurements on dense films and bulk glasses of oxides and oxynitrides, this method's mean error, and its root-mean-square error in a change, were: density 1% low and 5% (45 cases); Young's modulus 18% low and 21% (29 cases); index 1% high and 3% (34 cases); dielectric constant κ 3% low and 37% (76 cases); Tauc gap 13% low and 23% (31 cases, and 1 with no value). Over amorphous materials of all sorts, they were 1% high and 2% for 50 bond lengths, and 1% high and 13% for 53 coordination numbers. No formation energy or thermal conductivity was compared.", "properties": {"density": {"bar": "met", "least_change_taken_as_resolved": "12%"}, "Young's modulus": {"bar": "missed, with an error in a change of 21% (23% among films), against a bar of 11% and 64% for predicting no change", "least_change_taken_as_resolved": "26%"}, "refractive index": {"bar": "missed, with an error in a change of 4.1% among films, against a bar of 3.5% and 19% for predicting no change", "least_change_taken_as_resolved": "7%"}, "dielectric constant κ": {"bar": "missed, with an error in a change of 37% (45% among films), against a bar of 15% and 90% for predicting no change", "least_change_taken_as_resolved": "57%"}, "mean bond length": {"bar": "missed, with an error in a change of 2.7% among films, against a bar of 2% and 22% for predicting no change", "least_change_taken_as_resolved": "4%"}, "mean coordination number": {"bar": "missed, with an error in a change of 13% (15% among films), against a bar of 10% and 69% for predicting no change", "least_change_taken_as_resolved": "17%"}}}, "atoms_in_the_cell": {"Ga": 18, "O": 62, "Si": 6, "Sn": 6, "Zn": 11}, "density_g_per_cm3": 4.894, "youngs_modulus_gpa": 93.85, "mean_coordination": 4.415, "mean_bond_length_angstrom": 1.898, "formation_energy_ev_per_atom": -2.014, "bulk_modulus_gpa": 81.5, "shear_modulus_gpa": 35.873, "failures": [], "structure_from_the_learned_potential": {"cubic_cell_side_angstrom": 10.966, "positions_angstrom": {"Ga": [[10.921, 4.602, 3.432], [8.362, 6.323, 3.977], [8.081, 4.713, 6.782], [3.597, 2.948, 2.902], [8.467, 2.917, 4.493], [10.307, 6.825, 1.22], [7.158, 8.842, 9.602], [1.871, 4.912, 6.469], [10.156, 1.553, 2.165], [4.025, 7.584, 6.917], [6.738, 2.084, 2.5], [3.682, 10.648, 6.188], [1.109, 0.387, 4.259], [2.561, 2.375, 7.515], [2.627, 10.664, 0.094], [3.006, 5.785, 4.144], [8.967, 10.19, 5.467], [1.209, 3.969, 1.049]], "O": [[9.094, 4.589, 3.701], [9.768, 2.074, 8.846], [7.063, 1.182, 0.792], [6.537, 8.676, 0.285], [5.168, 10.582, 4.916], [8.579, 1.762, 3.064], [9.822, 1.312, 0.356], [0.535, 3.519, 10.443], [3.093, 6.329, 5.927], [9.143, 4.864, 8.305], [3.243, 3.675, 6.46], [5.465, 9.685, 2.531], [10.399, 7.914, 7.869], [3.06, 2.835, 9.186], [5.047, 3.21, 10.879], [1.265, 5.049, 4.641], [6.767, 7.049, 3.304], [5.098, 0.866, 7.121], [5.694, 5.7, 0.475], [4.125, 7.131, 8.691], [4.934, 1.624, 2.573], [10.548, 6.474, 10.069], [2.941, 4.105, 1.588], [9.169, 3.376, 6.107], [2.76, 9.963, 1.765], [8.998, 9.536, 9.5], [6.137, 9.852, 8.528], [0.178, 0.076, 2.605], [6.628, 2.596, 4.516], [8.893, 9.822, 1.412], [8.418, 0.867, 6.006], [8.418, 9.181, 6.933], [0.959, 5.69, 7.913], [3.447, 9.483, 9.944], [10.6, 9.709, 4.769], [2.593, 10.251, 4.594], [7.449, 7.171, 8.832], [10.618, 10.567, 7.566], [5.631, 7.886, 5.938], [7.128, 1.352, 8.716], [4.169, 4.34, 3.986], [3.304, 6.927, 2.811], [3.155, 9.164, 7.086], [1.61, 8.015, 9.089], [0.261, 8.455, 1.343], [0.97, 10.765, 10.117], [10.957, 1.546, 5.076], [2.343, 0.639, 7.111], [2.582, 1.546, 3.514], [6.68, 3.818, 1.966], [8.543, 6.4, 0.752], [4.767, 0.853, 9.74], [8.336, 6.303, 5.801], [0.469, 5.519, 1.839], [7.971, 9.498, 4.095], [0.785, 3.047, 7.315], [6.325, 4.561, 6.925], [7.556, 3.961, 10.434], [9.702, 7.24, 3.084], [0.267, 3.034, 2.424], [2.935, 7.116, 0.15], [2.961, 1.478, 0.43]], "Si": [[6.209, 4.162, 0.488], [3.171, 7.908, 9.728], [9.633, 9.34, 8.003], [3.968, 2.151, 10.303], [5.785, 0.451, 8.555], [0.42, 6.983, 8.736]], "Sn": [[10.165, 1.71, 6.873], [6.105, 8.792, 4.195], [10.004, 9.26, 2.924], [3.891, 10.918, 3.131], [8.213, 1.92, 10.233], [8.493, 5.824, 9.849]], "Zn": [[6.976, 10.25, 1.295], [1.678, 10.055, 8.187], [10.275, 10.057, 0.057], [0.434, 1.653, 10.093], [6.44, 1.103, 5.739], [5.083, 4.05, 5.676], [7.293, 7.498, 6.895], [2.204, 8.109, 1.752], [10.905, 4.087, 8.723], [3.879, 5.821, 1.227], [6.738, 7.132, 1.359]]}}, "structure_relaxed_by_dft": {"cubic_cell_side_angstrom": 10.929, "positions_angstrom": {"Ga": [[10.878, 4.574, 3.418], [8.338, 6.281, 3.949], [8.072, 4.711, 6.762], [3.592, 2.937, 2.901], [8.44, 2.869, 4.501], [10.288, 6.805, 1.196], [7.091, 8.825, 9.549], [1.854, 4.853, 6.45], [10.118, 1.54, 2.149], [4.016, 7.538, 6.916], [6.715, 2.08, 2.488], [3.656, 10.603, 6.171], [1.105, 0.364, 4.246], [2.59, 2.357, 7.48], [2.624, 10.622, 0.097], [2.999, 5.769, 4.145], [8.953, 10.171, 5.448], [1.22, 3.959, 1.041]], "O": [[9.045, 4.543, 3.667], [9.747, 2.071, 8.801], [7.038, 1.186, 0.765], [6.462, 8.658, 0.27], [5.168, 10.541, 4.913], [8.533, 1.72, 3.056], [9.787, 1.289, 0.34], [0.501, 3.513, 10.413], [3.065, 6.302, 5.929], [9.125, 4.866, 8.288], [3.28, 3.65, 6.425], [5.445, 9.642, 2.524], [10.357, 7.908, 7.863], [3.005, 2.83, 9.173], [5.034, 3.205, 10.829], [1.263, 5.01, 4.623], [6.737, 7.015, 3.295], [5.024, 0.905, 7.094], [5.692, 5.697, 0.446], [4.142, 7.087, 8.688], [4.919, 1.605, 2.549], [10.51, 6.469, 10.055], [2.959, 4.086, 1.567], [9.17, 3.381, 6.094], [2.743, 9.927, 1.775], [8.935, 9.535, 9.471], [6.075, 9.83, 8.456], [0.179, 0.058, 2.579], [6.582, 2.604, 4.52], [8.839, 9.757, 1.401], [8.384, 0.895, 5.967], [8.368, 9.161, 6.904], [0.959, 5.683, 7.896], [3.479, 9.432, 9.947], [10.591, 9.676, 4.751], [2.592, 10.177, 4.579], [7.411, 7.15, 8.798], [10.561, 10.55, 7.525], [5.607, 7.851, 5.918], [7.085, 1.356, 8.67], [4.183, 4.338, 3.959], [3.328, 6.928, 2.823], [3.134, 9.122, 7.081], [1.618, 7.997, 9.074], [0.268, 8.443, 1.325], [0.979, 10.724, 10.061], [10.897, 1.549, 5.026], [2.284, 0.633, 7.066], [2.583, 1.538, 3.549], [6.644, 3.82, 1.969], [8.507, 6.385, 0.765], [4.718, 0.854, 9.713], [8.346, 6.296, 5.778], [0.488, 5.506, 1.838], [7.954, 9.461, 4.078], [0.813, 3.075, 7.255], [6.311, 4.569, 6.92], [7.554, 3.941, 10.41], [9.688, 7.206, 3.076], [0.28, 3.009, 2.407], [2.904, 7.056, 0.16], [2.929, 1.486, 0.462]], "Si": [[6.193, 4.156, 0.48], [3.178, 7.865, 9.717], [9.578, 9.327, 7.979], [3.931, 2.159, 10.287], [5.73, 0.468, 8.516], [0.423, 6.97, 8.718]], "Sn": [[10.155, 1.718, 6.84], [6.091, 8.752, 4.184], [9.962, 9.22, 2.909], [3.882, 10.874, 3.124], [8.19, 1.911, 10.175], [8.45, 5.812, 9.825]], "Zn": [[6.935, 10.225, 1.278], [1.656, 10.009, 8.168], [10.237, 10.025, 0.055], [0.449, 1.648, 10.052], [6.405, 1.082, 5.717], [5.109, 4.009, 5.638], [7.264, 7.459, 6.863], [2.201, 8.069, 1.756], [10.879, 4.081, 8.692], [3.891, 5.805, 1.241], [6.716, 7.131, 1.358]]}}, "run_times": ["melt and quench on the learned potential PET-MAD-S 1.6 (with VASP's single points, to correct its pressure), 6 runs (100 to 103 atoms): 2,108 to 3,982 s each on 16 vCPUs (AMD EPYC, Intel Xeon).", "r²SCAN+rVV10 relaxation in VASP, 6 runs (100 to 103 atoms): 628 to 2,764 s each on 16 vCPUs (AMD EPYC, Intel Xeon).", "r²SCAN response to a field in VASP, 4 runs (100 to 103 atoms): 1,580 to 3,477 s each on 16 vCPUs (AMD EPYC, Intel Xeon).", "r²SCAN+rVV10 force constants in VASP, 4 runs (100 to 103 atoms): 1,153 to 1,559 s each on 16 vCPUs (Intel Xeon).", "r²SCAN+rVV10 elastic constants in VASP, 6 runs (100 to 103 atoms): 2,111 to 3,110 s each on 16 vCPUs (AMD EPYC, Intel Xeon).", "HSE06 levels in VASP, 4 runs (100 to 103 atoms): 311 to 396 s each on 16 vCPUs (AMD EPYC, Intel Xeon).", "r²SCAN optical spectrum in VASP, 4 runs (100 to 103 atoms): 1,312 to 1,924 s each on 16 vCPUs (AMD EPYC, Intel Xeon).", "r²SCAN response to a field in VASP (again, by damped steps, as the Born charges had missed their sum rule) (103 atoms): 1,944 s on 16 vCPUs (Intel Xeon)."]}